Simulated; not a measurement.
{"formula": "NaRh(CO3)2", "space_group": "R-3", "property": "elastic stiffness", "method": {"name": "r²SCAN, from the stresses under strains of about 1% with the atoms relaxed, at 0 K", "program": "dft", "known_error": "In our tests of r²SCAN on semiconductors and insulators without moments, the bulk modulus was typically 6% from the measured one (167 crystals), and the shear modulus 4%, mostly too high (57)."}, "notes": ["The constants are the independent ones, in Voigt's notation, with x along a and y in the plane of a and b.", "The first three moduli are a polycrystal's, as Hill's means of Reuss's and Voigt's bounds, and they give the sound speeds and the Debye temperature. The hydrostatic bulk modulus is a single crystal's, in the limit of zero pressure. The minimum conductivity is Cahill's estimate of what vibrations alone would carry in the same solid fully disordered, at high temperature, and isn't the crystal's.", "An elastically stable crystal can still have unstable vibrations.", "The remaining notes are on the crystal's structure and ground state.", "In our tests on compounds of Rh, Ir, Pd, Pt or Au with oxygen or a halogen, the gap in r²SCAN was typically 30 to 50% narrower than HSE06's, which may itself be too wide."], "caution": "Some of these results are doubtful; see the notes after them.", "structure": {"cell": {"a": 4.716, "c": 16.066}, "sites": [["Na", "3a", 0, 0, 0], ["Rh", "3b", 0, 0, 0.5], ["C", "6c", 0, 0, 0.2369], ["O", "18f", 0.0173, 0.2806, 0.2389]], "relaxed_in": "r²SCAN", "starting_structure": "a calculated one from the Alexandria database"}, "values": {"bulk_modulus_GPa": 77.5, "shear_modulus_GPa": 43.4, "young_modulus_GPa": 110, "poisson_ratio": 0.26, "elastically_stable": true, "elastic_constants_GPa": {"C11": 207, "C12": 57.9, "C13": 46.5, "C33": 73.8, "C44": 32.3, "C14": 17.9, "C15": -3.0}, "density_g_per_cm3": 3.96, "hydrostatic_bulk_modulus_GPa": 67.2, "bulk_modulus_bounds_GPa": [67.2, 87.8], "shear_modulus_bounds_GPa": [36.4, 50.3], "universal_anisotropy_index": 2.2, "bulk_over_shear_modulus": 1.79, "young_moduli_along_x_y_z_GPa": [159, 159, 57.5], "linear_compressibilities_along_x_y_z_per_TPa": [1.79, 1.79, 11.3], "longitudinal_sound_speed_km_per_s": 5.85, "transverse_sound_speed_km_per_s": 3.31, "mean_sound_speed_km_per_s": 3.68, "debye_temperature_K": 503, "minimum_lattice_thermal_conductivity_W_per_m_K": 1.5}, "ground_state": {"method": "r²SCAN", "program": "dft", "energy_above_hull_meV_per_atom": 0, "magnetic_order": "none"}, "notes_on_the_results": {"notes": ["The crystal is so anisotropic that its polycrystal's shear modulus, and what follows from that, is only a rough guide."]}, "run_times": {"this_property": ["r²SCAN relaxation in a fixed cell for the elastic constants, 5 runs (10 atoms, 196 k-points): from 6 s to 13 s (both of those: 5 steps) on 16 vCPUs, summing to 46 s."]}}